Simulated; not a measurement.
{"formula": "Mn3SiC", "space_group": "Cmcm", "property": "magnetic ground state among collinear orders", "method": {"name": "r²SCAN", "program": "dft", "known_error": "On metals of V to Ni other than oxides and halides in our tests, it told rightly whether a magnet has a net moment or is an antiferromagnet in 82 of 96, made strong magnets' net moments 14% too large on average, and gave moments to 13 of 22 that have no magnetic order. Its competing phases and elements may have used any of our builds. Put on one zero, their energies agreed within 0.13 meV per atom in nine of ten, but about one magnetic run in fifty ended in another state."}, "notes": ["The moments are spins alone, and a site's is that within a sphere whose radius is about 0.4 of its atom's shortest bond.", "A label such as Mn1 counts that element's sites, in the structure's order.", "Moments that are too large can reverse the polarisation's sign, as they do in iron.", "In our tests r²SCAN made most magnetic metals' net moments too large, a few by over half. A weak moment can be several times too large, and even a large one may not be real."], "caution": "Some of these results are doubtful; see the notes after them.", "structure": {"cell": {"a": 2.898, "b": 9.942, "c": 7.57}, "sites": [["Mn", "4c", 0, 0.0494, 0.25], ["Mn", "8f", 0, 0.3656, 0.0403], ["Si", "4c", 0, 0.7473, 0.25], ["C", "4a", 0, 0, 0]], "relaxed_in": "r²SCAN", "starting_structure": "a calculated one, made by putting other elements into a structure from the Materials Project or the Crystallography Open Database and relaxing it with the learned potential PET-OMat"}, "values": {"magnetic_order": "ferromagnetic", "kind_of_order_is_decided_in_this_method": true, "net_moment_μB_per_formula_unit": 7.37, "magnetisation_T": 1.58, "site_moments_μB": {"Mn1": 2.42, "Mn2": 2.38, "Si": -0.15, "C": -0.25}, "spin_polarisation_at_fermi_level_percent": -37, "list_of_orders": [{"order": "parallel spins", "energy_meV_per_magnetic_atom": 0}, {"order": "spins opposed in all of the Mn2–Mn2 pairs at 2.74 Å, all of the Mn1–Mn2 pairs at 2.77 Å and all of the Mn2–Mn2 pairs at 2.79 Å", "energy_meV_per_magnetic_atom": 82}, {"order": "spins opposed in none of the Mn2–Mn2 pairs at 2.74 Å, none of the Mn1–Mn2 pairs at 2.77 Å and all of the Mn2–Mn2 pairs at 2.79 Å", "energy_meV_per_magnetic_atom": 88}]}, "ground_state": {"method": "r²SCAN", "program": "dft", "energy_above_hull_meV_per_atom": 0}, "notes_on_the_results": {"notes": ["By their coarse meshes of k-points, the list's energies can be several meV off.", "The polarisation is averaged over about 0.1 eV, and is negative since it favours the minority spin.", "This is the lowest state found from 20 collinear starts. The list's distances and energies, per Mn, are from rougher runs with fewer k-points, on the structure relaxed from parallel spins. With the two compared states relaxed and with the full k-points, the best other state lies 57 meV per Mn higher. The list leaves out further states, from +104 up.", "The best other state, which lay at +82 meV per Mn in the rougher runs, has relaxed into a structure that differs from the ground state's by a strain of up to 2.3% and shifts of up to 0.07 Å. A start with parallel spins that is relaxed from there reaches no clearly lower form."]}}